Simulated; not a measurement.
{"formula": "TlPbI3", "space_group": "Cmcm", "property": "relaxed structure and ground state", "method": {"name": "r²SCANh", "program": "dft", "in_general": "The crystal is relaxed with density functional theory in a plane-wave PAW code, using r²SCANh, a hybrid of r²SCAN with a tenth of exact exchange, with spin. DFT starts from a learned potential's guess (PET-MAD or PET-OMat) where that lies near the starting structure, and from the starting structure too where the guess goes far. A few collinear magnetic orders are tried wherever a moment survives, and the relaxation keeps the starting symmetry unless such an order lowers it. All this is at 0 K, for perfectly ordered crystals, without zero-point energy, spin–orbit coupling, a Hubbard U or long-range dispersion forces. Here r²SCAN relaxes each crystal first and searches its magnetic orders. r²SCANh then relaxes it again on a coarser k-mesh, and its energy is corrected to the usual mesh by the change that r²SCAN shows between the two. That leaves an error of about 2 meV per atom in an insulator, and up to 20 in a metal. Where both functionals give a crystal no moments and a gap of over 0.15 eV, and r²SCAN shows that the coarser mesh displaces its structure, that is corrected in the same way.", "caveats": ["Spin–orbit coupling, which is left out, may narrow this gap. In our tests on 186 insulators with lead, pooled over methods from PBE and r²SCAN to hybrids and G₀W₀, it took 0.3 eV off the gap in the median, and up to 1.4."]}, "values": {"volume_Å3_per_atom": 42.26, "density_g_per_cm3": 6.23, "formation_energy_eV_per_atom": -0.792, "band_gap_eV": 3.0, "least_direct_gap_eV": 3.02, "magnetic_order": "none"}, "structure": {"cell": {"a": 4.663, "b": 15.263, "c": 11.875}, "sites": [["Tl", "4c", 0, 0.249, 0.25], ["Pb", "4a", 0, 0, 0], ["I", "4c", 0, 0.9183, 0.25], ["I", "8f", 0, 0.3594, 0.5588]], "relaxed_in": "r²SCANh", "starting_structure": "a measured one from the Crystallography Open Database", "before_relaxation": {"space_group": "Cmcm", "cell": {"a": 4.625, "b": 14.885, "c": 11.857}, "sites": [["Tl", "4c", 0, 0.2489, 0.25], ["Pb", "4a", 0, 0, 0], ["I", "4c", 0, 0.9224, 0.25], ["I", "8f", 0, 0.3564, 0.5565]]}}, "measured": ["Measured at an unlisted temperature: a = 4.625 Å, b = 14.885 Å and c = 11.857 Å (Zeitschrift für Naturforschung B 32, 975, 1977; COD 7221381). The relaxed volume is 3.5% larger. In the measured cell, the relaxed fractional coordinates put every atom within 0.07 Å of its measured place."], "notes_on_the_results": {"notes": ["Relaxed TlPbI₃: space group Cmcm, 10 atoms in the primitive cell, 42.26 Å³ per atom, 6.23 g/cm³", "Neighbours: Tl has 8 I (2 at 3.48, 4 at 3.65 and 2 at 4.04 Å). Pb has 6 I (2 at 3.22 and 4 at 3.24 Å) [PbI₆ octahedron, angles 87 to 93°]. I1 has 2 Pb at 3.22 Å and 2 Tl at 3.48 Å. I2 has 2 Pb at 3.24 Å (92° apart) and 3 Tl (2 at 3.65 and 1 at 4.04 Å).", "Formation energy: −0.792 eV per atom, from hcp Tl (space group P6_3/mmc), fcc Pb (space group Fm-3m) and solid I₂ (space group Cmce).", "Magnetism: no moments.", "r²SCAN had relaxed the crystal to 42.23 Å³ per atom.", "Band gap (r²SCANh): 3.00 eV, indirect, from a point near k = (0.22, 0, 0) to the zone-boundary point k = (0, 1, 0). The least direct gap is 3.02 eV, at the zone-boundary point k = (0, 1, 0). Spin–orbit coupling, which is left out, may narrow this gap. In our tests on 186 insulators with lead, pooled over methods from PBE and r²SCAN to hybrids and G₀W₀, it took 0.3 eV off the gap in the median, and up to 1.4. On this structure r²SCAN's gap is 2.53 eV, and direct. Here k is in the reciprocal axes of the conventional cell."]}, "run_times": {"this_calculation": ["r²SCAN single point, 3 runs (10 atoms): from 14 s (12 k-points) to 34 s (96 k-points) on 4 vCPUs (AMD EPYC), summing to 63 s.", "r²SCAN relaxation (10 atoms, 24 k-points, 5 steps): 39 s on 4 vCPUs (AMD EPYC).", "r²SCAN relaxation (10 atoms, 96 k-points, 2 steps): 6 s on 16 vCPUs (AMD EPYC).", "r²SCANh relaxation (10 atoms, 12 k-points, 4 steps): 46 s on 16 vCPUs (Intel Xeon).", "r²SCAN single point with band energies, 2 runs (10 atoms, 24 k-points): 17 s (bands at 4 k-points) and 48 s (bands at 49 k-points) on 4 vCPUs (AMD EPYC).", "r²SCANh single point with band energies (10 atoms, 24 k-points, bands at 2 k-points): 27 s on 16 vCPUs (AMD EPYC).", "Together these used 32 vCPU-minutes."]}}